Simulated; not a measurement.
{"formula": "SrPdSn", "space_group": "P-62m", "property": "band gap", "method": {"name": "HSE06, without phonons or spin–orbit coupling", "program": "dft", "known_error": "In our tests HSE06 closed several narrow gaps, of up to 0.3 eV, and an optical one of 0.75 eV. A zero can also be false where the real crystal has a lower symmetry."}, "values": {"band_gap_eV": 0.0, "band_gap_with_spin_orbit_eV": null}, "structure": {"cell": {"a": 7.631, "c": 4.374}, "sites": [["Sr", "3f", 0.4143, 0, 0], ["Pd", "1a", 0, 0, 0], ["Pd", "2d", "1/3", "2/3", 0.5], ["Sn", "3g", 0.7568, 0, 0.5]], "relaxed_in": "r²SCAN", "starting_structure": "a calculated one from the Alexandria database"}, "ground_state": {"method": "r²SCAN", "program": "dft", "energy_above_hull_meV_per_atom": 57, "band_gap_eV": 0.0, "band_gap_with_spin_orbit_eV": 0.0, "magnetic_order": "none"}, "notes_on_the_results": {"notes": ["HSE06 with spin–orbit coupling wasn't run, since so plain a metal would have no gap with it either.", "The remaining notes are on the crystal's structure and ground state.", "The crystal lies 57 meV per atom above another structure of this formula, one from Alexandria in space group P2_1/c."]}, "run_times": {"this_property": ["HSE06 single point with band energies (9 atoms, 96 k-points, bands at 2 k-points): 41 s on 16 vCPUs (Intel Xeon)."]}}